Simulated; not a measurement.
{"material": "Hf0.5Zr0.5O2 with Gd on 6.25% of the cation sites and compensating vacancies on 1.56% of the O sites, as a (001) film at +3% biaxial strain", "series": ["Hf0.5Zr0.5O2 with 2 X on cation sites and 1 anion vacancy, in a cell of 32 formula units, as a (001) film at +3% strain: the element X changes", "Hf0.5Zr0.5O2 with 2 Gd on cation sites and 1 anion vacancy, in a cell of 32 formula units, as a (001) film: the strain changes", "Fluorite oxides with 2 Gd on cation sites and 1 anion vacancy, in a cell of 32 formula units, as a (001) film at +3% strain: the host changes"], "method": "Plane-wave PAW DFT in our DFT code, with static nuclei, in a neutral periodic cell of 32 formula units, Hf15Zr15Gd2O63. Structures were searched with the learned potential PET-MAD, which also proposed the steps, and relaxed on r²SCAN+rVV10's forces at the k-point (¼, ¼, ¼). Values in r²SCAN, PBEsol and LDA are each relaxed again in that functional, on its own lattice, and HSE06's are single points on the r²SCAN+rVV10 structures. Energies, gaps and charges are taken on four k-points that include Γ, after a search for lower electronic states, which also tries spin in the main method, and in the others if the gap is narrow. A gap is between the last filled and the first empty level there, a defect's included. The smooth cutoff is centred at 570 eV, or 510 eV in HSE06. The film is a bulk cell with no surfaces, whose plane is held at this strain from the same composition's stress-free polar phase (positive is tensile). It can stretch and shear out of that plane. The polar phase's long axis is a, its polar and spacer layers alternate along b, and its polar axis is c. Space groups are those of the pure oxides. Each phase was tested for a plateau by relaxing its atoms further, towards 0.001 eV/Å, and then its cell if they moved, and any fall of over 0.5 meV per formula unit was kept. The cations are in one fixed quasi-random arrangement. The 4f shell of Gd is held in the core. Coordinations are Hoppe's effective ones, with their weighted bond lengths. PET-MAD tried each compensating vacancy or guest anion on each site in turn, separately in each stress-free phase. The search for the tetragonal phase leans against forms in which Hf and Zr lose their eighth bond, and of two searches for a sevenfold phase, one that keeps it whole is preferred to one that half collapses. Each rival phase is clamped to the same plane, in the lowest of the orientations that fit it best. The polar phase has the film's named orientation, and is listed again in its own lowest one, which is the fair match for its rivals. Lattices are in the first one's axes. The orientations that are tried follow the pure phase's shape and symmetry, so with dopants or vacancies an untried one can lie lower. The other methods keep the main one's orientations, which needn't be their lowest, as the functionals differ in how far they favour a denser one. A phase that wasn't found may last in an orientation that fits less well. Two cells' levels are lined up by the mean electrostatic potential at their O atoms. There is no vibrational, surface or interface energy.", "known_errors": ["The checks against measurements give mean differences, for r²SCAN+rVV10 unless another method is named. Our marks were set beforehand. A value's is in brackets, and changes between compositions or stresses have to be within 50% of their size, with 80% going the right way.", "The polar phase's lattice constants, against measured ones of HfO2 with Ce, Y or Zr and of ZrO2: 0.6% off on 16 values (mark 1%). This met our marks.", "The HSE06 gap, against a film of Hf0.5Zr0.5O2: 6% too high on 1 value (mark 10%). This met our marks.", "The tetragonal phase's energy over the monoclinic's at 0 K, against the heats of that change in hot HfO2 and ZrO2: 28% too high on 2 values (mark 30%); the change is 98% off. This missed our marks.", "Whether the dopants with which one lab found a high remanent polarisation (Y, La, Sr, Ba, Nd, Sm and Er) favour polar over monoclinic HfO2, at 6.25%, more than those with a low one (Al, Ga, In, Mg, Co and Ni): 42 of 42 pairs go the right way. This met our marks. The order within either group wasn't tested.", "Which way HfO2's phases move with more Y, Sr, Ba, Mg or Ce, against experiment: 5 of 6 go the right way. This met our marks. The wrong one is Mg's.", "Other dopants weren't checked, nor the effects of vacancies or strain.", "VASP's r²SCAN+rVV10 differs by 6% on 23 energies (of 36 meV per formula unit on average).", "In undoped crystals, on 33 energies (of 47 meV per formula unit on average), the differences from the RPA are 6% for r²SCAN+rVV10, 33% for r²SCAN, 13% for PBEsol, 35% for LDA and 50% for HSE06.", "A doped cell's stress-free phases are searched twice, the second time harder. So a lower form may remain.", "Another quasi-random arrangement of the dopants changed 84 energies between phases by 24% on average, and 28 meV per formula unit at most."], "doubts": ["Some of these results are doubtful; see the notes after them."], "energy_over_the_polar_phase_meV_per_formula_unit": {"monoclinic (P2₁/c)": {"r²SCAN+rVV10": -89.0, "PBEsol": -105.7, "LDA": -97.3, "HSE06": -113.3, "methods_agree_on_the_sign": "yes among these, but the polar phase isn't kept in r²SCAN"}, "antipolar orthorhombic (Pbca)": {"r²SCAN+rVV10": -26.3, "PBEsol": -23.3, "LDA": -30.5, "HSE06": -10.8, "methods_agree_on_the_sign": "yes among these, but the polar phase isn't kept in r²SCAN"}, "tetragonal (P4₂/nmc)": {"methods_agree_on_the_sign": "yes among these, but the polar phase isn't kept in r²SCAN"}, "best-oriented polar": {"r²SCAN+rVV10": -24.7, "PBEsol": -22.9, "LDA": -23.1, "HSE06": -23.2, "methods_agree_on_the_sign": "yes among these, but the polar phase isn't kept in r²SCAN"}}, "lowest_of_these": {"r²SCAN+rVV10": "monoclinic", "PBEsol": "monoclinic", "LDA": "monoclinic", "HSE06": "monoclinic"}, "changes": {"from": "Hf0.5Zr0.5O2 with Gd on 6.25% of the cation sites and compensating vacancies on 1.56% of the O sites, as a (001) film at 0% biaxial strain", "the monoclinic (P2₁/c) phase's energy over that of the polar phase in the film's named orientation, in meV per formula unit": {"r²SCAN+rVV10": -72.9, "PBEsol": -71.4, "LDA": -75.5, "HSE06": -72.5, "methods_agree_on_the_sign": "yes among these, but the polar phase isn't kept in r²SCAN"}, "the antipolar orthorhombic (Pbca) phase's energy over that of the polar phase in the film's named orientation, in meV per formula unit": {"r²SCAN+rVV10": -15.6, "PBEsol": -15.2, "LDA": -20.4, "HSE06": -5.6, "methods_agree_on_the_sign": "yes among these, but the polar phase isn't kept in r²SCAN"}, "the tetragonal (P4₂/nmc) phase's energy over that of the polar phase in the film's named orientation, in meV per formula unit": {"methods_agree_on_the_sign": "yes among these, but the polar phase isn't kept in r²SCAN"}, "the best-oriented polar phase's energy over that of the polar phase in the film's named orientation, in meV per formula unit": {"r²SCAN+rVV10": -24.7, "PBEsol": -22.9, "LDA": -23.1, "HSE06": -23.2, "methods_agree_on_the_sign": "yes among these, but the polar phase isn't kept in r²SCAN"}, "the polar phase's gap, in eV": {"r²SCAN+rVV10": -0.01, "PBEsol": 0.01, "LDA": -0.02, "HSE06": 0.0, "methods_agree_on_the_sign": "too close to tell among these, but the polar phase isn't kept in r²SCAN"}, "the polar phase's last filled and first empty levels, in eV": {"HSE06": [-0.05, -0.06]}}, "phases": {"polar orthorhombic (Pca2₁)": {"search": "PET-MAD relaxed 17 starts, of which 17 kept this phase, and r²SCAN+rVV10 refined 1.", "r²SCAN+rVV10": {"a_b_c_A": [5.427, 5.21, 5.012], "angles_deg": [89.7, 90.3, 90.0], "volume_per_cation_site_A3": 35.42, "by_element": {"Gd": {"coordination": 6.4, "bond_A": 2.32, "bader_charge_e": 2.21}, "Hf": {"coordination": 6.4, "bond_A": 2.142, "bader_charge_e": 2.73}, "Zr": {"coordination": 6.2, "bond_A": 2.15, "bader_charge_e": 2.69}, "O": {"coordination": 3.2, "bond_A": 2.153, "bader_charge_e": -1.36}}, "mean_anion_shifts_from_fluorite_A": {"tetragonal_along_a": 0.39, "polar_along_c": 0.231, "antipolar_along_c": 0.252}, "mean_stress_in_the_plane_GPa": 10.7, "rms_shift_from_the_pure_phase_A": 0.13}, "PBEsol": {"a_b_c_A": [5.417, 5.204, 5.002], "angles_deg": [89.6, 90.2, 90.0]}, "LDA": {"a_b_c_A": [5.369, 5.166, 4.949], "angles_deg": [89.7, 90.1, 90.0]}, "gap_eV": {"r²SCAN+rVV10": 3.76, "PBEsol": 3.38, "LDA": 3.32, "HSE06": 4.87}, "lowest_sites_found": [{"what": "anion vacancy", "bonded_sites": ["Gd", "Hf", "Zr"], "nearest_dopant_A": 2.1}]}, "monoclinic (P2₁/c)": {"search": "PET-MAD relaxed 18 starts, of which 18 kept this phase, and r²SCAN+rVV10 refined 2.", "r²SCAN+rVV10": {"a_b_c_A": [5.427, 5.21, 5.128], "angles_deg": [90.2, 99.4, 90.0], "volume_per_cation_site_A3": 35.76, "by_element": {"Gd": {"coordination": 6.7, "bond_A": 2.304, "bader_charge_e": 2.2}, "Hf": {"coordination": 6.5, "bond_A": 2.128, "bader_charge_e": 2.72}, "Zr": {"coordination": 6.5, "bond_A": 2.143, "bader_charge_e": 2.68}, "O": {"coordination": 3.4, "bond_A": 2.144, "bader_charge_e": -1.35}}, "mean_stress_in_the_plane_GPa": 3.7}, "r²SCAN": {"a_b_c_A": [5.443, 5.222, 5.142], "angles_deg": [90.2, 99.5, 90.0]}, "PBEsol": {"a_b_c_A": [5.417, 5.204, 5.125], "angles_deg": [90.2, 99.7, 90.0]}, "LDA": {"a_b_c_A": [5.369, 5.166, 5.082], "angles_deg": [90.2, 99.8, 90.0]}, "gap_eV": {"r²SCAN+rVV10": 4.2, "r²SCAN": 4.28, "PBEsol": 3.76, "LDA": 3.7, "HSE06": 5.32}, "last_filled_and_first_empty_levels'_shifts_from_the_polar_phase_eV": {"HSE06": [0.05, 0.51]}, "lowest_sites_found": [{"what": "anion vacancy", "bonded_sites": ["Hf", "Hf", "Zr"], "nearest_dopant_A": 3.6}]}, "antipolar orthorhombic (Pbca)": {"search": "PET-MAD relaxed 17 starts, of which 17 kept this phase, and r²SCAN+rVV10 refined 1.", "r²SCAN+rVV10": {"a_b_c_A": [5.427, 5.21, 4.912], "angles_deg": [90.1, 90.3, 90.0], "volume_per_cation_site_A3": 34.72, "by_element": {"Gd": {"coordination": 6.4, "bond_A": 2.313, "bader_charge_e": 2.2}, "Hf": {"coordination": 6.7, "bond_A": 2.152, "bader_charge_e": 2.73}, "Zr": {"coordination": 6.6, "bond_A": 2.164, "bader_charge_e": 2.68}, "O": {"coordination": 3.4, "bond_A": 2.161, "bader_charge_e": -1.36}}, "mean_stress_in_the_plane_GPa": 10.2}, "r²SCAN": {"a_b_c_A": [5.443, 5.222, 4.931], "angles_deg": [90.0, 90.3, 90.0]}, "PBEsol": {"a_b_c_A": [5.417, 5.204, 4.907], "angles_deg": [90.1, 90.3, 90.0]}, "LDA": {"a_b_c_A": [5.369, 5.166, 4.863], "angles_deg": [90.1, 90.3, 90.0]}, "gap_eV": {"r²SCAN+rVV10": 3.98, "r²SCAN": 4.16, "PBEsol": 3.55, "LDA": 3.45, "HSE06": 5.08}, "last_filled_and_first_empty_levels'_shifts_from_the_polar_phase_eV": {"HSE06": [0.0, 0.22]}, "lowest_sites_found": [{"what": "anion vacancy", "bonded_sites": ["Gd", "Hf", "Zr"], "nearest_dopant_A": 2.0}]}, "tetragonal (P4₂/nmc)": {"search": "PET-MAD relaxed 18 starts, of which 17 kept this phase, and r²SCAN+rVV10 refined 1.", "r²SCAN+rVV10": {"a_b_c_A": [5.427, 5.21, 5.026], "angles_deg": [94.2, 90.7, 90.0], "volume_per_cation_site_A3": 35.42, "by_element": {"Gd": {"coordination": 7.2, "bond_A": 2.351, "bader_charge_e": 2.22}, "Hf": {"coordination": 6.4, "bond_A": 2.138, "bader_charge_e": 2.72}, "Zr": {"coordination": 6.3, "bond_A": 2.153, "bader_charge_e": 2.68}, "O": {"coordination": 3.3, "bond_A": 2.158, "bader_charge_e": -1.36}}, "mean_stress_in_the_plane_GPa": 9.5, "rms_shift_from_the_pure_phase_A": 0.34, "share_of_Hf_and_Zr_with_eight_bonds_of_those_that_vacancies_allow": 0.15}, "r²SCAN": {"a_b_c_A": [5.443, 5.222, 5.048], "angles_deg": [94.7, 90.9, 90.0]}, "PBEsol": {"a_b_c_A": [5.417, 5.204, 5.028], "angles_deg": [94.9, 90.8, 90.0]}, "LDA": {"a_b_c_A": [5.369, 5.166, 4.967], "angles_deg": [94.0, 90.5, 90.0]}, "gap_eV": {"r²SCAN+rVV10": 4.35, "r²SCAN": 4.36, "PBEsol": 3.86, "LDA": 3.85, "HSE06": 5.5}, "last_filled_and_first_empty_levels'_shifts_from_the_polar_phase_eV": {"HSE06": [-0.03, 0.6]}, "lowest_sites_found": [{"what": "anion vacancy", "bonded_sites": ["Hf", "Hf", "Hf", "Zr"], "nearest_dopant_A": 4.5}]}, "best-oriented polar": {"search": "PET-MAD relaxed 18 starts, of which 18 kept this phase, and r²SCAN+rVV10 refined 1.", "r²SCAN+rVV10": {"a_b_c_A": [5.427, 5.21, 4.97], "angles_deg": [89.6, 90.1, 90.0], "volume_per_cation_site_A3": 35.12, "by_element": {"Gd": {"coordination": 6.3, "bond_A": 2.313, "bader_charge_e": 2.2}, "Hf": {"coordination": 6.5, "bond_A": 2.139, "bader_charge_e": 2.73}, "Zr": {"coordination": 6.3, "bond_A": 2.147, "bader_charge_e": 2.68}, "O": {"coordination": 3.2, "bond_A": 2.149, "bader_charge_e": -1.36}}, "mean_stress_in_the_plane_GPa": 8.3}, "r²SCAN": {"a_b_c_A": [5.443, 5.222, 4.992], "angles_deg": [89.5, 90.1, 90.0]}, "PBEsol": {"a_b_c_A": [5.417, 5.204, 4.962], "angles_deg": [89.6, 90.1, 90.0]}, "LDA": {"a_b_c_A": [5.369, 5.166, 4.914], "angles_deg": [89.6, 90.2, 90.0]}, "gap_eV": {"r²SCAN+rVV10": 3.84, "r²SCAN": 3.93, "PBEsol": 3.46, "LDA": 3.4, "HSE06": 4.95}, "last_filled_and_first_empty_levels'_shifts_from_the_polar_phase_eV": {"HSE06": [-0.02, 0.06]}}, "non-polar orthorhombic (Pbcn)": {"not_found": "It wasn't found without stress, so it wasn't tried as a film."}}, "r²SCAN+rVV10_structure_of_the_polar_phase": {"cell_A": [[10.854, 0.0, 0.0], [0.0, 10.419, 0.0], [-0.046, 0.061, 10.024]], "fractional_positions": {"Gd": "0.0095 0.0047 0.0007; 0.2357 0.5112 0.2550", "Hf": "0.0138 0.0082 0.5002; 0.9792 0.2462 0.7525; 0.0172 0.5053 0.5043; 0.9854 0.7423 0.2500; 0.2654 0.2409 0.5004; 0.2672 0.7443 0.5030; 0.5014 0.2382 0.2570; 0.4864 0.2451 0.7504; 0.5142 0.5088 0.9958; 0.5127 0.5109 0.4946; 0.4851 0.7467 0.2495; 0.7343 0.0066 0.7526; 0.7629 0.2456 0.0015; 0.7652 0.2433 0.5020; 0.7668 0.7400 0.9965", "Zr": "0.9811 0.2480 0.2540; 0.0119 0.5085 0.9996; 0.9842 0.7410 0.7494; 0.2312 0.0055 0.2561; 0.2341 0.0020 0.7430; 0.2589 0.2306 0.9783; 0.2373 0.5054 0.7527; 0.2653 0.7445 0.9999; 0.5152 0.0083 0.0014; 0.5174 0.0052 0.5019; 0.4865 0.7434 0.7506; 0.7410 0.0064 0.2494; 0.7338 0.5113 0.2507; 0.7327 0.5060 0.7475; 0.7672 0.7454 0.4997", "O": "0.1530 0.1467 0.1256; 0.1055 0.1385 0.3723; 0.1443 0.1344 0.6164; 0.1166 0.1495 0.8634; 0.0636 0.4033 0.1726; 0.1701 0.3970 0.4370; 0.0653 0.4070 0.6830; 0.1865 0.4090 0.9380; 0.1314 0.6542 0.1205; 0.1072 0.6416 0.3782; 0.1465 0.6358 0.6228; 0.1082 0.6330 0.8698; 0.0731 0.9058 0.1931; 0.1847 0.9096 0.4350; 0.0664 0.9052 0.6752; 0.1870 0.9010 0.9161; 0.3976 0.1468 0.1156; 0.3628 0.1170 0.3682; 0.3972 0.1171 0.6189; 0.3616 0.1035 0.8669; 0.4147 0.3594 0.3976; 0.3165 0.3407 0.6736; 0.4248 0.3493 0.9194; 0.3953 0.6158 0.1217; 0.3671 0.6251 0.3797; 0.3928 0.6087 0.6258; 0.3600 0.6129 0.8742; 0.3238 0.8529 0.1709; 0.4321 0.8508 0.4224; 0.3227 0.8437 0.6720; 0.4363 0.8449 0.9244; 0.6436 0.1413 0.1282; 0.6147 0.1405 0.3801; 0.6456 0.1400 0.6282; 0.6060 0.1412 0.8770; 0.5532 0.4045 0.1676; 0.6710 0.4006 0.4192; 0.5642 0.4028 0.6658; 0.6746 0.4041 0.9209; 0.6407 0.6396 0.1220; 0.6081 0.6406 0.3714; 0.6404 0.6370 0.6200; 0.6108 0.6402 0.8721; 0.5689 0.9112 0.1778; 0.6829 0.9057 0.4238; 0.5700 0.9067 0.6758; 0.6822 0.9080 0.9269; 0.8840 0.1232 0.1311; 0.8582 0.1109 0.3800; 0.8946 0.1127 0.6253; 0.8512 0.1181 0.8711; 0.8108 0.3519 0.1724; 0.9234 0.3489 0.4264; 0.8167 0.3453 0.6734; 0.9291 0.3429 0.9261; 0.8882 0.6131 0.1227; 0.8580 0.6124 0.3724; 0.8922 0.6111 0.6223; 0.8556 0.6017 0.8730; 0.8230 0.8481 0.1681; 0.9317 0.8457 0.4245; 0.8167 0.8463 0.6739; 0.9258 0.8272 0.9196"}}, "notes_on_the_results": {"doubts": ["In r²SCAN, the polar phase relaxed to a structure nearer to the monoclinic phase. It ended 0.10 Å rms from the pure monoclinic phase, with 0 atoms over 0.7 Å from its sites, and 11% of the way to the tetragonal phase.", "The cell that is listed as tetragonal is so only on average. It has distorted with the cell's own period, and only 15% of the Hf and Zr that could have eight bonds keep them. An undistorted tetragonal phase would lie higher."]}, "run_times": ["one phase's search with PET-MAD, and its r²SCAN+rVV10 relaxations in our DFT code, 3 runs (95 atoms): 1,037 to 1,419 s each on 4 vCPUs (AMD EPYC).", "one phase's search with PET-MAD, and its r²SCAN+rVV10 relaxations in our DFT code, 7 runs (95 atoms): 815 to 3,901 s each on 8 vCPUs (AMD EPYC).", "tighter r²SCAN+rVV10 relaxations of the phases in our DFT code, 6 runs (95 atoms): 60 to 101 s each on 8 vCPUs (AMD EPYC, Intel Xeon).", "one phase's r²SCAN+rVV10 relaxations in our DFT code as a clamped film, with starts and steps from PET-MAD, 5 runs (95 atoms): 157 to 455 s each on 8 vCPUs (AMD EPYC, AMD EPYC 9755, Intel Xeon).", "r²SCAN+rVV10 single points in our DFT code, with a search for lower electronic states and Bader charges (95 atoms): 1,959 s on 8 vCPUs (Intel Xeon).", "the phases, bands and saddle relaxed again in r²SCAN, in our DFT code, with steps from PET-MAD (95 atoms): 465 s on 8 vCPUs (AMD EPYC).", "tighter r²SCAN relaxations of the phases in our DFT code (95 atoms): 214 s on 8 vCPUs (AMD EPYC).", "r²SCAN single points in our DFT code, with a search for lower electronic states (95 atoms): 413 s on 8 vCPUs (AMD EPYC 9755).", "the phases, bands and saddle relaxed again in PBEsol, in our DFT code, with steps from PET-MAD (95 atoms): 2,025 s on 8 vCPUs (AMD EPYC).", "tighter PBEsol relaxations of the phases in our DFT code (95 atoms): 317 s on 8 vCPUs (AMD EPYC).", "PBEsol single points in our DFT code, with a search for lower electronic states (95 atoms): 524 s on 8 vCPUs (AMD EPYC).", "the phases, bands and saddle relaxed again in LDA, in our DFT code, with steps from PET-MAD (95 atoms): 1,499 s on 8 vCPUs (Intel Xeon).", "tighter LDA relaxations of the phases in our DFT code (95 atoms): 411 s on 8 vCPUs (Intel Xeon).", "LDA single points in our DFT code, with a search for lower electronic states (95 atoms): 890 s on 8 vCPUs (Intel Xeon).", "HSE06 single points in our DFT code, with a search for lower electronic states (95 atoms): 2,441 s on 16 vCPUs (Intel Xeon).", "HSE06 single points in our DFT code, with a search for lower electronic states (95 atoms): 15 s on one H100."]}